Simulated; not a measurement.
{"formula": "LuCo3", "space_group": "R-3m", "property": "relaxed structure and ground state", "method": {"name": "rev-vdW-DF2", "program": "VASP 6.6.1", "in_general": "The crystal is relaxed with density functional theory in VASP, a plane-wave PAW code, using rev-vdW-DF2, a nonlocal van der Waals functional, with spin. DFT starts from a learned potential's guess (PET-MAD or PET-OMat) where that lies near the starting structure, and from the starting structure too where the guess goes far. A few collinear magnetic orders are tried wherever a moment survives, and the relaxation keeps the starting symmetry unless such an order lowers it. All this is at 0 K, for perfectly ordered crystals, without zero-point energy, spin–orbit coupling or a Hubbard U. VASP gives the energies, forces and stresses, and our own optimiser moves the atoms and the cell, with the stress corrected for the finite cutoff.", "caveats": ["This functional's exchange is a GGA's, which makes a magnetic insulator's gap far too narrow, or closes it. In our test rev-vdW-DF2 gave NiCl₂ 1.0 eV, where HSE06 gave 4.2."]}, "notes": ["This functional's exchange is a GGA's, which makes a magnetic insulator's gap far too narrow, or closes it. In our test rev-vdW-DF2 gave NiCl₂ 1.0 eV, where HSE06 gave 4.2."], "values": {"volume_Å3_per_atom": 13.71, "density_g_per_cm3": 10.65, "formation_energy_eV_per_atom": -0.231, "band_gap_eV": 0.0, "magnetic_order": "ferromagnetic", "net_spin_moment_μB_per_formula_unit": 3.58, "largest_atomic_spin_moment_μB": 1.48}, "structure": {"cell": {"a": 4.881, "c": 23.918}, "sites": [["Lu", "3a", 0, 0, 0], ["Lu", "6c", 0, 0, 0.1399], ["Co", "3b", 0, 0, 0.5], ["Co", "6c", 0, 0, 0.3351], ["Co", "18h", 0.1646, 0.8354, 0.2512]], "relaxed_in": "rev-vdW-DF2", "starting_structure": "a calculated one from the Materials Project", "before_relaxation": {"space_group": "R-3m", "cell": {"a": 4.92, "c": 24.166}, "sites": [["Lu", "3a", 0, 0, 0], ["Lu", "6c", 0, 0, 0.1397], ["Co", "3b", 0, 0, 0.5], ["Co", "6c", 0, 0, 0.3346], ["Co", "18h", 0.1652, 0.8348, 0.2514]]}}, "notes_on_the_results": {"notes": ["Relaxed LuCo₃: space group R-3m, 12 atoms in the primitive cell, 13.71 Å³ per atom, 10.65 g/cm³", "Neighbours: Lu1 has 18 Co (6 at 2.82 and 12 at 3.13 Å) and 2 Lu at 3.35 Å. Lu2 has 12 Co (6 at 2.81, 3 at 2.89 and 3 at 3.00 Å) and 4 Lu (3 at 3.09 and 1 at 3.35 Å). Co1 has 6 Co at 2.48 Å and 6 Lu at 2.89 Å [icosahedron]. Co2 has 9 Co (3 at 2.39, 3 at 2.44 and 3 at 2.82 Å) and 3 Lu at 2.82 Å. Co3 has 7 Co at 2.39 to 2.48 Å and 5 Lu (2 at 2.81, 1 at 3.00 and 2 at 3.13 Å) [icosahedron].", "Formation energy: −0.231 eV per atom, from hcp Lu (space group P6_3/mmc) and ferromagnetic hcp Co (space group P6_3/mmc).", "Magnetism: ferromagnetic, with a net moment of 3.58 μB per formula unit (μ₀M = 0.761 T). The moments within atomic spheres, whose radii are about 0.4 of each atom's shortest bond and so grow with it, are Lu1 −0.12, Lu2 −0.15, Co1 1.25, Co2 1.48, Co3 1.32 μB.", "This is the lowest state found from 13 collinear starts. On the structure relaxed from parallel spins, rougher runs with fewer k-points give the states these energies in meV per Co, by the share of Co2–Co3 pairs that are opposed: parallel, 0; none at 2.39 Å and all at 2.44 Å (0.9 to 1.2 μB on Co), +39; all at 2.39 Å and all at 2.44 Å (0.3 to 0.9 μB on Co), +65; all at 2.39 Å and all at 2.44 Å (0.3 to 0.8 μB on Co), +65. With each relaxed and with the full k-points, the best other state lies 35 meV per Co higher. The list leaves out further states, from +70 up.", "Band gap (rev-vdW-DF2): none, so it is a metal. The density of states at the Fermi level, averaged over about 0.1 eV, is 1.24 per eV per atom. Its spin polarisation is 71%, in favour of the minority spin."]}, "run_times": {"this_calculation": ["VASP, rev-vdW-DF2 single point, 12 runs (12 atoms): from 2.0 min (196 k-points, light settings) to 2.1 h (196 k-points, spin-polarised, light settings) on 16 vCPUs, summing to 8.5 h.", "VASP, rev-vdW-DF2 single point, 5 runs (24 atoms, spin-polarised): from 12 min to 85 min (both of those: 98 k-points, light settings) on 32 vCPUs, summing to 3.4 h.", "The learned potential PET-OMat, finite-difference Hessian to precondition DFT's relaxation, 4 runs: from 10 s (12 atoms) to 14 s (24 atoms) on 4 vCPUs (AMD EPYC), summing to 47 s.", "VASP, rev-vdW-DF2 relaxation, 2 runs (12 atoms, spin-polarised, 3 steps): 16 min (108 k-points) and 22 min (256 k-points) on 16 vCPUs.", "VASP, rev-vdW-DF2 relaxation, 2 runs (24 atoms, 100 k-points, spin-polarised): 63 min (4 steps) and 93 min (7 steps) on 32 vCPUs (AMD EPYC).", "VASP, rev-vdW-DF2 single point with band energies (12 atoms, 256 k-points, bands at 98 k-points, spin-polarised): 22 min on 16 vCPUs (Intel Xeon).", "Together these used 345 vCPU-hours."]}}